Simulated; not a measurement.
{"material": "amorphous SiO₂/largely crystalline HfO₂ with an oxide layer of 50% Dy and 50% In, at 3.6×10¹⁴ cations/cm²", "family": "thinner and thicker dipole layers between amorphous silica and largely crystalline hafnia", "design": {"dopant": "Dy", "codopant": "In", "share": 50, "cations": 4}, "added_cations_1e14_per_cm2": {"Dy": 1.81, "In": 1.81}, "method": "Learned potentials made this structure. NEP89 quenched the two films, and PET-MAD relaxed them, and then, with every mass set to 25 u, melted the middle of the stack at 5000 K, held it at 3200 K for 4.5 ps, cooled it to 1400 K in 9 ps and then to 100 K, and relaxed it. r²SCAN in our DFT code at 500 eV (PAW, Γ point, dipole correction) then relaxed it for up to 12 steps, towards 0.12 eV/Å. Atoms tagged 0 stayed where the potentials put them, and those tagged 2 moved as one body. The undoped stacks' and crystalline oxides' values were calculated beforehand in our DFT code, with the same PAW files. A threshold shift is the vacuum step of a blank, which is the same stack with a layer of HfO₂, less this stack's. The learned potential is poor for open 4f shells, so it melted Y in place of Dy, and only the DFT relaxation tells the two apart. There Dy is trivalent, with its 4f electrons held in the core, so their levels are left out of the gap. The blank's layer has as many cations as this one. What HSE06 adds to the blank is taken from a blank with eight. No cell was tested for whether bonds still join the silica to the hafnia.", "check_against_measurements": "At this dose the method failed its check. With La, Al and Y, mean shifts from the blank were 0.165 V off, where predicting no shift gives 0.166, though the three came out in the measured order. From the stack with no layer, which wasn't the check's zero, they were 0.05 V off. The measured values were interpolated or scaled from other doses, and the other elements and quantities are unchecked at this one. Measured with Dy alone, in other stacks: about −0.25 V from a 1 nm cap, of which an unknown share reached the interface (Van Elshocht et al., Journal of Vacuum Science and Technology B 27, 209, 2009). No measured shift was compared for In.", "limits": "There is no silicon channel, gate metal or fixed charge, and the layer was put at the interface by hand. The potentials have no explicit long-range electrostatics. PET-MAD's energies favour large dipoles more than r²SCAN's do, so it probably exaggerates differences between layers. The slab's free faces can set its gap. The melt's height is fixed by an assumed volume for each oxide, which the added thickness mostly repeats.", "note": "This is one small glass. Its step scatters from glass to glass by 0.6 to 1.2 V, depending on the layer, so only the mean of many is a prediction. A state's shares are as our DFT code divides it among the atoms, and another division would give other shares.", "caution": "Some of these results are doubtful; see the notes after them.", "zero_of_the_shifts": "The blank only adds HfO₂ to HfO₂, which should shift nothing, yet its vacuum step lies 0.21 ± 0.05 V from that of the stack with no layer, for an unknown cause. So the zero of these shifts is unsure by about that much, and those from the blank were mostly more negative than the measured ones. This layer's mean shift is negative from the blank and positive from the stack with no layer, so the calculation doesn't show which way it moves a threshold.", "threshold_shift_of_all_cells_V": {"mean": -0.118, "standard_error": 0.064, "cells": 128, "mean_from_the_stack_with_no_layer": 0.095}, "r2SCAN": {"vacuum_step_hafnia_less_silica_eV": -0.937, "slab_gap_eV": 3.649, "highest_filled_state_shares": {"O": 0.95, "Si": 0.0, "Hf": 0.05, "In": 0.0, "Dy": 0.0}, "lowest_empty_state_shares": {"O": 0.53, "Si": 0.03, "Hf": 0.12, "In": 0.29, "Dy": 0.02}, "threshold_shift_V": -0.333, "largest_force_left_eV_per_angstrom": 0.082, "dopants": {"Dy": {"effective_coordination_number": 4.07, "oxygen_bond_angstrom": 2.158, "share_of_its_oxygens_on_Si": 0.9, "share_of_its_oxygens_on_Hf": 0.2}, "In": {"effective_coordination_number": 5.27, "oxygen_bond_angstrom": 2.154, "share_of_its_oxygens_on_Si": 0.18, "share_of_its_oxygens_on_Hf": 0.91}}, "Si_O_Si_bridges": 43, "oxygens_on_one_Si": 11, "O_O_bonds": 0}, "structure_from_the_learned_potentials": {"cell_angstrom": [10.5, 10.5, 28.0], "elements": "O O Si Si O O O O O Si O O O Si Si Si O O Si O Si O O Si O Si O Si O O O O O O O Si Si O Si O Si Si Si O O O Si Si O Si O O O O Si O O Si O O O O O O Si O O O O O Si O Hf O O O O Hf Hf Hf O O O O O Hf O Hf O Hf O O O O Hf Hf O O Hf O O O Hf Hf Hf O O O O Hf O O Hf O O Hf Hf O O O O O O O O Hf O Hf O O O O Hf O O O Hf Hf O Hf O O Hf O In In O Dy O O O O Dy O", "tags": "0101110001010011111010110011101101100000001000010100000110111011010100112212122211112121211122221212111212221122211211221221111211121221222112121111111111", "positions_angstrom": [[4.548, 9.423, 6.353], [9.83, 3.519, 9.404], [1.286, 8.733, 8.962], [0.407, 2.394, 9.889], [3.746, 1.099, 13.612], [1.405, 3.088, 10.889], [8.358, 1.677, 8.523], [8.595, 7.397, 7.816], [8.01, 4.345, 7.628], [4.952, 6.916, 10.151], [7.079, 8.586, 5.863], [10.235, 1.158, 10.766], [4.397, 6.359, 8.74], [4.321, 5.8, 7.243], [5.458, 9.61, 11.127], [2.759, 10.266, 13.907], [8.91, 8.776, 9.879], [7.906, 5.311, 12.718], [7.652, 6.228, 11.439], [0.946, 1.65, 8.505], [9.362, 7.334, 9.226], [2.76, 8.645, 8.274], [6.071, 1.57, 9.765], [3.719, 7.758, 12.699], [8.089, 6.135, 5.637], [7.242, 4.876, 6.284], [5.053, 8.856, 12.577], [4.445, 1.73, 9.892], [4.33, 0.156, 10.601], [6.336, 0.711, 5.381], [5.599, 8.421, 10.023], [3.861, 6.594, 13.786], [6.229, 2.314, 7.42], [6.206, 7.245, 14.889], [0.98, 1.841, 16.861], [0.662, 1.818, 6.894], [0.393, 9.435, 6.287], [3.767, 2.085, 8.355], [6.037, 2.273, 5.823], [2.039, 2.406, 6.318], [8.977, 3.139, 8.092], [6.831, 1.205, 8.421], [0.527, 10.442, 11.485], [0.237, 0.528, 5.988], [6.647, 10.227, 7.8], [4.456, 2.57, 5.682], [3.451, 2.866, 6.938], [8.356, 9.048, 11.34], [1.895, 8.942, 5.845], [0.756, 1.551, 15.211], [9.952, 2.892, 6.809], [6.951, 3.549, 5.311], [3.434, 4.455, 7.22], [9.718, 8.455, 5.694], [8.378, 7.651, 6.229], [4.072, 2.75, 11.027], [1.554, 2.861, 14.7], [3.227, 8.516, 6.7], [9.624, 9.724, 12.175], [3.62, 1.618, 16.779], [1.54, 0.54, 12.614], [3.613, 6.975, 6.373], [8.336, 3.987, 15.126], [6.161, 6.021, 10.799], [6.135, 9.835, 6.303], [8.758, 6.191, 10.223], [0.512, 7.299, 9.139], [7.823, 7.732, 12.072], [0.296, 9.447, 7.9], [5.799, 5.492, 6.677], [7.581, 4.028, 13.676], [1.269, 9.486, 10.404], [1.468, 0.128, 21.159], [5.302, 8.883, 20.68], [9.346, 6.929, 18.442], [0.099, 0.132, 22.632], [1.368, 7.029, 19.07], [9.305, 1.878, 22.259], [1.467, 7.128, 21.158], [9.305, 8.877, 22.262], [6.366, 5.053, 16.79], [9.193, 0.134, 18.94], [3.554, 8.664, 17.651], [7.068, 10.098, 11.45], [5.348, 7.131, 22.638], [5.719, 9.124, 14.934], [8.159, 0.128, 22.688], [5.29, 5.315, 18.465], [2.58, 1.878, 20.875], [0.061, 5.4, 18.6], [1.315, 5.229, 16.912], [6.112, 9.474, 16.842], [0.1, 7.131, 22.632], [8.159, 3.629, 22.686], [4.052, 8.877, 22.263], [6.716, 7.129, 21.164], [6.452, 3.609, 18.979], [0.052, 5.384, 20.675], [2.493, 10.406, 17.382], [7.828, 1.879, 20.876], [3.895, 3.713, 18.304], [1.25, 0.262, 18.935], [7.751, 3.566, 17.0], [1.467, 3.629, 21.158], [5.219, 9.032, 18.609], [8.159, 7.128, 22.689], [5.348, 0.13, 22.637], [7.828, 5.38, 20.875], [6.493, 0.211, 19.035], [4.982, 1.968, 18.507], [7.83, 8.878, 20.876], [5.348, 3.63, 22.638], [4.052, 5.378, 22.264], [1.717, 0.195, 15.151], [1.194, 3.5, 18.995], [4.052, 1.877, 22.265], [5.083, 5.624, 15.162], [6.02, 7.162, 18.979], [0.053, 8.883, 20.675], [5.302, 5.383, 20.681], [6.272, 2.026, 16.855], [0.099, 3.63, 22.63], [2.907, 3.629, 22.686], [3.819, 9.522, 15.045], [3.964, 0.249, 18.84], [10.295, 1.906, 18.588], [6.548, 0.43, 14.491], [6.717, 0.128, 21.164], [8.843, 1.819, 17.08], [9.213, 3.896, 18.337], [2.546, 8.838, 13.026], [2.907, 0.128, 22.687], [10.127, 8.765, 18.419], [0.052, 1.883, 20.673], [2.581, 8.879, 20.872], [4.075, 6.079, 16.931], [9.304, 5.378, 22.26], [6.716, 3.629, 21.164], [5.301, 1.884, 20.68], [2.459, 3.5, 16.754], [1.098, 8.83, 17.033], [2.906, 7.128, 22.685], [7.804, 0.164, 17.425], [2.58, 5.379, 20.874], [2.286, 7.109, 17.162], [5.035, 2.048, 15.05], [7.864, 2.774, 12.744], [8.301, 0.89, 13.289], [5.984, 4.015, 14.116], [8.861, 9.16, 16.91], [9.838, 1.217, 14.639], [3.838, 3.871, 15.357], [2.583, 2.723, 12.563], [3.703, 7.093, 11.201]]}, "structure_after_r2SCAN": {"cell_angstrom": [10.5, 10.5, 28.0], "elements": "O O Si Si O O O O O Si O O O Si Si Si O O Si O Si O O Si O Si O Si O O O O O O O Si Si O Si O Si Si Si O O O Si Si O Si O O O O Si O O Si O O O O O O Si O O O O O Si O Hf O O O O Hf Hf Hf O O O O O Hf O Hf O Hf O O O O Hf Hf O O Hf O O O Hf Hf Hf O O O O Hf O O Hf O O Hf Hf O O O O O O O O Hf O Hf O O O O Hf O O O Hf Hf O Hf O O Hf O In In O Dy O O O O Dy O", "tags": "0101110001010011111010110011101101100000001000010100000110111011010100112212122211112121211122221212111212221122211211221221111211121221222112121111111111", "positions_angstrom": [[4.548, 9.423, 6.353], [9.831, 3.558, 9.381], [1.286, 8.733, 8.962], [0.405, 2.436, 9.862], [3.65, 1.18, 13.404], [1.414, 3.136, 10.832], [8.358, 1.677, 8.523], [8.595, 7.397, 7.816], [8.01, 4.345, 7.628], [4.914, 6.951, 10.123], [7.079, 8.586, 5.863], [10.165, 1.227, 10.716], [4.397, 6.359, 8.74], [4.321, 5.8, 7.243], [5.394, 9.638, 11.016], [2.63, 10.367, 13.682], [8.897, 8.795, 9.829], [7.897, 5.378, 12.668], [7.614, 6.284, 11.401], [0.946, 1.65, 8.505], [9.364, 7.344, 9.217], [2.76, 8.645, 8.274], [6.076, 1.59, 9.761], [3.552, 7.822, 12.556], [8.089, 6.135, 5.637], [7.242, 4.876, 6.284], [4.931, 8.879, 12.44], [4.447, 1.772, 9.871], [4.278, 0.195, 10.514], [6.336, 0.711, 5.381], [5.546, 8.448, 9.928], [3.596, 6.657, 13.643], [6.229, 2.314, 7.42], [6.019, 7.259, 14.614], [0.789, 1.909, 16.595], [0.662, 1.818, 6.894], [0.393, 9.435, 6.287], [3.767, 2.085, 8.355], [6.037, 2.273, 5.823], [2.039, 2.406, 6.318], [8.977, 3.139, 8.092], [6.831, 1.205, 8.421], [0.453, 10.499, 11.417], [0.237, 0.528, 5.988], [6.647, 10.227, 7.8], [4.456, 2.57, 5.682], [3.451, 2.866, 6.938], [8.315, 9.077, 11.272], [1.895, 8.942, 5.845], [0.589, 1.6, 14.958], [9.952, 2.892, 6.809], [6.951, 3.549, 5.311], [3.434, 4.455, 7.22], [9.718, 8.455, 5.694], [8.378, 7.651, 6.229], [4.101, 2.823, 10.981], [1.338, 2.93, 14.454], [3.227, 8.516, 6.7], [9.564, 9.776, 12.095], [3.428, 1.67, 16.514], [1.477, 0.639, 12.494], [3.613, 6.975, 6.373], [8.158, 3.923, 14.923], [6.106, 6.077, 10.809], [6.135, 9.835, 6.303], [8.728, 6.218, 10.202], [0.512, 7.299, 9.139], [7.774, 7.788, 12.025], [0.296, 9.447, 7.9], [5.799, 5.492, 6.677], [7.432, 4.054, 13.48], [1.222, 9.537, 10.364], [1.243, 0.162, 20.843], [5.078, 8.916, 20.364], [9.138, 6.964, 18.104], [-0.125, 0.165, 22.316], [1.162, 7.061, 18.742], [9.08, 1.911, 21.944], [1.243, 7.162, 20.842], [9.08, 8.91, 21.946], [6.168, 5.076, 16.511], [8.977, 0.144, 18.636], [3.359, 8.663, 17.352], [7.004, 10.107, 11.337], [5.123, 7.165, 22.322], [5.586, 9.152, 14.674], [7.935, 0.161, 22.372], [5.079, 5.34, 18.179], [2.355, 1.912, 20.56], [-0.148, 5.442, 18.282], [1.096, 5.264, 16.588], [5.951, 9.462, 16.578], [-0.124, 7.164, 22.317], [7.935, 3.662, 22.37], [3.828, 8.91, 21.947], [6.492, 7.162, 20.848], [6.251, 3.635, 18.681], [-0.172, 5.417, 20.359], [2.305, 10.423, 17.092], [7.603, 1.912, 20.56], [3.705, 3.739, 18.02], [1.031, 0.275, 18.619], [7.544, 3.58, 16.794], [1.243, 3.662, 20.843], [5.014, 9.049, 18.308], [7.934, 7.161, 22.373], [5.124, 0.164, 22.321], [7.604, 5.413, 20.559], [6.277, 0.249, 18.726], [4.767, 1.976, 18.224], [7.606, 8.911, 20.56], [5.124, 3.664, 22.322], [3.827, 5.411, 21.948], [1.59, 0.27, 14.939], [1.004, 3.542, 18.675], [3.828, 1.91, 21.949], [4.902, 5.651, 14.92], [5.811, 7.186, 18.674], [-0.171, 8.916, 20.36], [5.077, 5.416, 20.365], [6.083, 2.046, 16.585], [-0.125, 3.663, 22.315], [2.683, 3.662, 22.37], [3.694, 9.606, 14.81], [3.754, 0.255, 18.545], [10.088, 1.936, 18.292], [6.467, 0.447, 14.283], [6.492, 0.161, 20.849], [8.649, 1.853, 16.806], [9.015, 3.919, 18.099], [2.4, 8.923, 12.822], [2.683, 0.161, 22.371], [9.93, 8.798, 18.086], [-0.172, 1.916, 20.358], [2.356, 8.912, 20.556], [3.845, 6.061, 16.664], [9.079, 5.412, 21.945], [6.492, 3.662, 20.848], [5.077, 1.917, 20.364], [2.258, 3.555, 16.489], [0.905, 8.865, 16.703], [2.682, 7.161, 22.37], [7.617, 0.186, 17.119], [2.355, 5.412, 20.558], [2.071, 7.138, 16.813], [4.906, 2.098, 14.817], [7.679, 2.856, 12.468], [8.151, 0.983, 13.04], [5.821, 4.079, 13.853], [8.69, 9.206, 16.563], [9.682, 1.222, 14.401], [3.627, 3.898, 15.012], [2.607, 2.951, 12.52], [3.6, 7.131, 11.078]]}, "notes_on_the_results": {"known_limit": "Where our DFT code holds a lanthanide's 4f shell in the core, it uses pslibrary's PAW files with an added f projector. That projector was set by agreement with VASP, so a repeat in VASP isn't wholly independent. "}, "run_times": ["melt and quench of 2 cells with the learned potential PET-MAD, 64 runs (154 atoms): 1,740 to 5,097 s each on 4 vCPUs (AMD EPYC, Intel Xeon).", "r²SCAN relaxation in our DFT code, 128 runs (154 atoms): 79 to 1,364 s each on 16 vCPUs (AMD EPYC, Intel Xeon).", "HSE06 single point in our DFT code, 4 runs (154 atoms): 399 to 471 s each on 16 vCPUs (AMD EPYC)."]}